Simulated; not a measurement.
{"formula": "PtS2", "space_group": "P-3m1", "property": "the band gap in the modified Becke–Johnson potential, a semilocal stand-in for a hybrid", "method": {"name": "the mBJ potential, starting from the crystal as relaxed in r²SCAN+rVV10", "program": "VASP 6.6.1", "run_in": "mBJ", "in_general": "Tran and Blaha's potential (2009) is made for gaps. It is self-consistent on the ground state's structure and magnetic order, without spin–orbit coupling. In our tests against measured gaps, it erred by 0.2 eV without bias for 29 common s–p semiconductors, where r²SCAN was 0.55 too low. mBJ averaged 0.7 too low for wide-gap insulators, 0.4 for empty d shells and 1.3 for copper(I). Open d shells can be far off. VASP gives the potential and its levels, and our own scripts find the band edges.", "caveats": ["The authors of mBJ fitted its two parameters to the measured band gaps of 23 solids, and this crystal may have been among them."]}, "structure": {"cell": {"a": 3.552, "c": 5.127}, "sites": [["Pt", "1a", 0, 0, 0], ["S", "2d", "1/3", "2/3", 0.2391]], "relaxed_in": "r²SCAN+rVV10", "starting_structure": "a measured one from the Crystallography Open Database"}, "values": {"band_gap_in_mBJ_in_eV": 1.07, "excess_of_the_least_direct_gap_over_the_band_gap_in_mBJ_in_eV": 0.3}, "notes_on_the_results": {"notes": ["Band gap in mBJ, by VASP, on the structure that r²SCAN+rVV10 gave: 1.07 eV, indirect, from Γ to a point near k = (0, 0.29, 0.31). The least direct gap is 1.37 eV, at a point near k = (0, 0.26, 0.28). Here k is in the reciprocal axes of the conventional cell.", "The potential's strength c, which follows from the cell's mean of |∇ρ|/ρ, is 1.28. Becke and Johnson's own potential has c = 1.", "Band gap in r²SCAN+rVV10 itself, by our DFT code in the ground state: 0.78 eV, indirect, from a point near k = (0, 0.17, 0.17) to a point near k = (0, 0.28, 0.29)."]}, "run_times": {"this_calculation": ["VASP, mBJ ground state and band-edge search (3 atoms, 384 k-points): 39 s on 16 vCPUs (AMD EPYC)."]}}